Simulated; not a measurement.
{"formula": "ZrMoN2", "space_group": "Pnma", "property": "surface energy and work function", "of": {"face": "(0 0 1)", "terminations": ["Mo, with 2 N at 0.97 Å beneath it as cut", "Zr, with N at 0.97 Å beneath it as cut"]}, "method": {"name": "r²SCAN on a slab", "program": "dft", "known_error": "In our r²SCAN tests, work functions were 0.2 eV too low on average and up to 0.7 (37 faces of 16 crystals), and five elements' mean surface energies within 21% of measurement; compounds' are untested."}, "notes": ["The surface stress is rough: in our test on one face of a metal, it went from 0.8 to 1.9 N/m with the mesh and the thickness.", "The cut breaks 41.6 Zr–Mo (3.07 to 3.30 Å), 17.8 Zr–N (2.33 to 2.34 Å), 11.9 Mo–N (2.12 to 2.18 Å) and 11.9 Zr–Zr (3.66 Å) bonds per nm², for the two new faces together.", "The slab's two sides differ, so its energy and stress are their means, and any pair of numbers is in the order of the terminations.", "The slab is bare and stoichiometric. A learned potential (PET-OMat) chose its cut and starting positions, from which r²SCAN relaxed it, with its middle held. A reconstruction may have been missed, and no other thickness was tried."], "values": {"mean_surface_energy_J_per_m2": 2.42, "work_function_eV": [3.82, 3.73], "mean_tensile_surface_stress_averaged_over_directions_N_per_m": -0.7, "outer_atoms_move_out_from_slab_middle_A": [{"Mo": -0.17}, {"Zr": -0.29}]}, "structure": {"cell": {"a": 5.521, "b": 3.051, "c": 10.464}, "sites": [["Zr", "4c", 0.088, 0.25, 0.1522], ["Mo", "4c", 0.4293, 0.25, 0.9072], ["N", "4c", 0.1602, 0.25, 0.7548], ["N", "4c", 0.277, 0.25, 0.5]], "relaxed_in": "r²SCAN", "starting_structure": "a calculated one from the Alexandria database", "slab": {"atoms": 16, "thickness_A": 10.5, "surface_cell": {"a": 3.05, "b": 5.52, "gamma": 90.0}}}, "ground_state": {"method": "r²SCAN", "program": "dft", "energy_above_hull_meV_per_atom": 0, "magnetic_order": "none"}, "run_times": {"this_property": ["The learned potential PET-OMat, first guess at the structure, which DFT may not use (16 atoms): 9 s on 4 vCPUs (Intel Xeon).", "The learned potential PET-OMat, screening and relaxations of candidate slabs, 4 runs (at most 112 atoms): from 54 s (1 face) to 3.9 min (14 faces) on 16 vCPUs, summing to 8.1 min.", "r²SCAN relaxation in a fixed cell, 3 runs (cell with vacuum): from 23 s (16 atoms, 84 k-points, 6 steps) to 84 s (48 atoms, 48 k-points, 8 steps) on 16 vCPUs (AMD EPYC), summing to 2.7 min.", "r²SCAN single point, 5 runs: from 21 s (16 atoms, 180 k-points, cell with vacuum) to 67 s (48 atoms, 90 k-points, cell with vacuum) on 16 vCPUs (AMD EPYC), summing to 2.9 min.", "r²SCAN single point (16 atoms, 1,260 k-points): 2.2 min on 4 vCPUs (Intel Xeon Platinum 8259CL).", "Together these used 3.8 vCPU-hours.", "These runs were for 3 cuts of its faces together."]}}